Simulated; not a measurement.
{"material": "amorphous SiO₂/largely crystalline HfO₂ with an oxide layer of 50% Lu and 50% Nb", "family": "dipole layers between amorphous silica and largely crystalline hafnia", "design": {"dopant": "Nb", "codopant": "Lu", "share": 50}, "added_cations_1e14_per_cm2": {"Lu": 3.63, "Nb": 3.63}, "method": "Learned potentials made this structure. NEP89 quenched the two films, and PET-MAD relaxed them, and then, with every mass set to 25 u, melted the middle of the stack at 5000 K, held it at 3200 K for 4.5 ps, cooled it to 1400 K in 9 ps and then to 100 K, and relaxed it. r²SCAN at 500 eV (PAW, Γ point, dipole correction) then relaxed it for up to 12 steps, towards 0.12 eV/Å. Atoms tagged 0 stayed where the potentials put them, and those tagged 2 moved as one body. The undoped stacks' and crystalline oxides' values were calculated beforehand in the DFT code, with the same PAW files. A threshold shift is the vacuum step of a blank, which is the same stack with a layer of HfO₂, less this stack's.", "check_against_measurements": "This method missed its check: for six elements, differences between mean shifts were 0.32 V off, where 0.25 was allowed and predicting no change gives 0.44. That supports a large change's direction, and not its size. The other quantities are unchecked. No measured shift was compared for Lu. No measured shift was compared for Nb.", "limits": "There is no silicon channel, gate metal or fixed charge, and the layer was put at the interface by hand. The potentials have no explicit long-range electrostatics. PET-MAD's energies favour large dipoles more than r²SCAN's do, so it probably exaggerates differences between layers. The slab's free faces can set its gap. The melt's height is fixed by an assumed volume for each oxide, which the added thickness mostly repeats.", "note": "This is one small glass. Its step scatters from glass to glass by 0.6 to 1.2 V, depending on the layer, so only the mean of many is a prediction. A state's shares are as the DFT code divides it among the atoms, and another division would give other shares.", "zero_of_the_shifts": "The blank only adds HfO₂ to HfO₂, which should shift nothing, yet its vacuum step lies 0.26 ± 0.05 V from that of the stack with no layer, for an unknown cause. So the zero of these shifts is unsure by about that much, and those from the blank were mostly more negative than the measured ones.", "threshold_shift_of_all_cells_V": {"mean": 0.104, "standard_error": 0.074, "cells": 128, "mean_from_the_stack_with_no_layer": 0.369}, "r2SCAN": {"vacuum_step_hafnia_less_silica_eV": -2.141, "slab_gap_eV": 3.728, "highest_filled_state_shares": {"Si": 0.0, "O": 0.88, "Hf": 0.02, "Lu": 0.09, "Nb": 0.01}, "lowest_empty_state_shares": {"Si": 0.01, "O": 0.32, "Hf": 0.04, "Lu": 0.01, "Nb": 0.62}, "threshold_shift_V": -0.261, "largest_force_left_eV_per_angstrom": 0.115, "dopants": {"Lu": {"effective_coordination_number": 5.03, "oxygen_bond_angstrom": 2.209, "share_of_its_oxygens_on_Si": 0.33, "share_of_its_oxygens_on_Hf": 0.44}, "Nb": {"effective_coordination_number": 4.38, "oxygen_bond_angstrom": 1.902, "share_of_its_oxygens_on_Si": 0.17, "share_of_its_oxygens_on_Hf": 0.44}}, "Si_O_Si_bridges": 44, "oxygens_on_one_Si": 8, "O_O_bonds": 0}, "structure_from_the_learned_potentials": {"cell_angstrom": [10.5, 10.5, 29.0], "elements": "Si O O O O O Si Si Si O O Si O O O O Si O Si O O Si Si O O O Si O O Si O O Si Si O Si O Si O O Si Si Si O O O O O Si O O O O O O O O O Si O O O Si O Si O Si O O O Si O Hf Hf Hf O O O O O O O O O O O O Hf Hf Hf O O Hf Hf Hf O Hf Hf O Hf Hf O O O O O Hf O O O Hf Hf O Hf O O O Hf O Hf O O O O O O O O Hf O O O O O O Hf Hf Hf O Hf O O O O Lu Lu O Nb O O Nb O O O O Nb O O O Lu O O O Nb O O Lu O", "tags": "111000101110100101011000000101000111100011001001010100101011011010010101222211222112211111121122212121211122111121112212211112222212212122211122111111111111111111111111", "positions_angstrom": [[9.391, 6.091, 13.722], [8.851, 7.543, 10.456], [4.594, 10.231, 9.702], [1.648, 9.165, 5.411], [3.771, 7.743, 5.033], [7.476, 1.032, 5.674], [2.813, 2.606, 12.027], [8.667, 5.42, 8.087], [9.686, 6.153, 10.731], [1.719, 1.478, 11.722], [5.961, 4.147, 10.57], [5.131, 8.196, 5.82], [1.011, 9.568, 12.34], [7.151, 5.95, 7.967], [3.136, 3.356, 6.976], [5.326, 5.385, 12.843], [9.757, 3.975, 6.065], [9.135, 5.13, 9.607], [4.71, 3.02, 6.948], [4.047, 2.465, 10.984], [1.937, 4.317, 9.169], [0.182, 9.459, 6.027], [2.316, 7.725, 5.729], [6.136, 0.165, 7.696], [9.752, 8.157, 5.69], [8.655, 4.036, 7.254], [6.038, 0.501, 6.137], [2.111, 9.944, 9.995], [9.465, 2.635, 5.26], [2.134, 5.104, 10.574], [4.958, 1.707, 6.01], [1.26, 6.576, 5.31], [10.224, 6.617, 5.875], [3.517, 9.258, 10.349], [3.847, 9.048, 14.67], [5.396, 2.705, 10.076], [9.924, 6.461, 16.679], [5.891, 5.716, 6.978], [1.317, 1.88, 8.278], [0.708, 3.971, 6.782], [6.112, 0.018, 9.305], [5.288, 5.502, 11.24], [0.189, 0.71, 8.437], [9.818, 6.382, 7.446], [7.224, 8.572, 12.308], [0.458, 9.828, 7.603], [9.933, 0.17, 5.311], [6.422, 1.42, 10.13], [9.016, 1.282, 6.028], [3.239, 2.773, 13.581], [6.062, 6.858, 5.804], [10.398, 0.478, 10.04], [9.345, 1.273, 7.648], [4.539, 5.926, 7.87], [3.575, 7.8, 9.648], [2.402, 7.455, 7.34], [9.12, 5.699, 12.178], [9.585, 5.311, 5.137], [1.114, 0.095, 11.096], [2.004, 4.072, 11.864], [4.741, 8.423, 7.391], [6.193, 6.789, 10.709], [7.824, 8.838, 13.76], [5.104, 2.772, 8.493], [7.301, 7.998, 10.788], [5.697, 9.625, 5.314], [1.774, 3.389, 7.847], [0.846, 6.14, 10.709], [5.662, 4.224, 6.379], [3.702, 5.543, 10.718], [3.788, 7.325, 8.146], [7.006, 9.249, 9.794], [4.358, 4.546, 23.527], [7.858, 9.799, 23.545], [6.107, 1.882, 22.43], [7.858, 0.767, 22.153], [2.914, 0.788, 16.267], [4.398, 2.174, 18.153], [6.109, 8.504, 23.914], [4.359, 3.293, 21.942], [7.861, 8.548, 21.96], [2.067, 3.605, 16.156], [6.067, 9.883, 20.122], [6.105, 5.694, 23.96], [6.104, 0.448, 23.966], [6.103, 4.614, 19.999], [6.033, 2.096, 20.272], [9.762, 6.036, 18.749], [4.317, 8.69, 19.798], [6.092, 6.116, 18.557], [6.136, 7.345, 20.265], [4.358, 0.766, 22.145], [8.098, 7.152, 16.166], [7.862, 3.551, 19.806], [4.357, 9.8, 23.542], [0.857, 0.767, 22.146], [0.857, 4.548, 23.532], [6.075, 0.776, 18.642], [4.36, 8.546, 21.959], [2.589, 0.78, 18.142], [7.856, 4.546, 23.531], [2.612, 10.031, 19.869], [2.608, 0.45, 23.963], [1.215, 8.73, 14.979], [9.532, 2.04, 20.211], [1.156, 4.772, 18.535], [2.609, 7.136, 22.439], [9.604, 3.254, 23.906], [9.671, 4.544, 20.134], [4.429, 10.077, 18.155], [4.468, 3.392, 19.799], [1.022, 8.774, 19.856], [9.611, 8.506, 23.916], [7.865, 8.765, 19.832], [4.166, 4.641, 15.618], [7.972, 4.981, 18.339], [7.858, 6.022, 22.147], [9.607, 1.885, 22.434], [0.823, 7.407, 18.432], [9.609, 7.137, 22.44], [2.609, 5.695, 23.96], [6.109, 0.428, 16.35], [1.029, 9.792, 17.789], [9.534, 7.339, 20.31], [2.627, 2.492, 20.203], [2.609, 3.255, 23.898], [0.853, 3.294, 21.948], [9.609, 0.45, 23.967], [2.608, 1.883, 22.429], [7.857, 3.294, 21.945], [2.613, 6.878, 13.241], [9.607, 5.695, 23.96], [0.859, 6.019, 22.146], [0.78, 1.849, 18.344], [0.858, 8.545, 21.958], [9.422, 0.844, 18.401], [0.858, 9.801, 23.541], [6.108, 7.137, 22.439], [6.106, 3.252, 23.899], [0.732, 3.233, 19.828], [4.122, 4.953, 18.476], [9.032, 1.309, 16.312], [4.359, 6.019, 22.142], [2.608, 8.507, 23.912], [5.022, 8.909, 16.333], [2.294, 4.977, 14.112], [6.304, 6.236, 16.475], [2.513, 8.657, 13.442], [8.15, 5.602, 14.677], [3.681, 9.133, 11.937], [7.507, 1.169, 15.359], [9.706, 9.86, 19.809], [2.669, 7.507, 20.354], [6.858, 8.438, 15.031], [2.192, 6.481, 16.217], [0.511, 8.26, 16.601], [9.088, 7.766, 13.979], [7.742, 2.135, 18.37], [9.31, 8.905, 16.43], [3.93, 2.417, 15.562], [4.726, 7.615, 18.096], [7.731, 10.128, 18.292], [8.001, 10.463, 13.948], [2.622, 5.029, 17.184], [0.304, 5.545, 14.144], [7.849, 7.438, 18.254], [6.08, 4.9, 14.714], [6.534, 2.738, 14.93]]}, "structure_after_r2SCAN": {"cell_angstrom": [10.5, 10.5, 29.0], "elements": "Si O O O O O Si Si Si O O Si O O O O Si O Si O O Si Si O O O Si O O Si O O Si Si O Si O Si O O Si Si Si O O O O O Si O O O O O O O O O Si O O O Si O Si O Si O O O Si O Hf Hf Hf O O O O O O O O O O O O Hf Hf Hf O O Hf Hf Hf O Hf Hf O Hf Hf O O O O O Hf O O O Hf Hf O Hf O O O Hf O Hf O O O O O O O O Hf O O O O O O Hf Hf Hf O Hf O O O O Lu Lu O Nb O O Nb O O O O Nb O O O Lu O O O Nb O O Lu O", "tags": "111000101110100101011000000101000111100011001001010100101011011010010101222211222112211111121122212121211122111121112212211112222212212122211122111111111111111111111111", "positions_angstrom": [[9.299, 5.918, 13.666], [8.845, 7.473, 10.415], [4.629, 10.182, 9.737], [1.648, 9.165, 5.411], [3.771, 7.743, 5.033], [7.476, 1.032, 5.674], [2.804, 2.538, 11.985], [8.667, 5.42, 8.087], [9.668, 6.084, 10.707], [1.706, 1.406, 11.728], [5.953, 4.096, 10.587], [5.131, 8.196, 5.82], [0.975, 9.474, 12.278], [7.151, 5.95, 7.967], [3.136, 3.356, 6.976], [5.279, 5.403, 12.79], [9.757, 3.975, 6.065], [9.142, 5.061, 9.583], [4.71, 3.02, 6.948], [4.04, 2.391, 10.952], [1.923, 4.317, 9.156], [0.182, 9.459, 6.027], [2.316, 7.725, 5.729], [6.136, 0.165, 7.696], [9.752, 8.157, 5.69], [8.655, 4.036, 7.254], [6.038, 0.501, 6.137], [2.137, 9.936, 9.979], [9.465, 2.635, 5.26], [2.119, 5.08, 10.564], [4.958, 1.707, 6.01], [1.26, 6.576, 5.31], [10.224, 6.617, 5.875], [3.525, 9.23, 10.357], [3.749, 8.7, 14.666], [5.401, 2.662, 10.066], [9.793, 6.214, 16.592], [5.891, 5.716, 6.978], [1.317, 1.88, 8.278], [0.708, 3.971, 6.782], [6.132, -0.014, 9.298], [5.268, 5.474, 11.184], [0.189, 0.71, 8.437], [9.818, 6.382, 7.446], [7.183, 8.454, 12.237], [0.458, 9.828, 7.603], [9.933, 0.17, 5.311], [6.436, 1.388, 10.127], [9.016, 1.282, 6.028], [3.236, 2.715, 13.533], [6.062, 6.858, 5.804], [10.393, 0.446, 10.03], [9.345, 1.273, 7.648], [4.539, 5.926, 7.87], [3.571, 7.775, 9.655], [2.402, 7.455, 7.34], [9.05, 5.576, 12.113], [9.585, 5.311, 5.137], [1.104, 0.036, 11.071], [1.992, 4.0, 11.814], [4.741, 8.423, 7.391], [6.171, 6.735, 10.61], [7.794, 8.7, 13.681], [5.104, 2.772, 8.493], [7.292, 7.928, 10.706], [5.697, 9.625, 5.314], [1.774, 3.389, 7.847], [0.821, 6.095, 10.713], [5.662, 4.224, 6.379], [3.687, 5.501, 10.676], [3.788, 7.325, 8.146], [7.036, 9.204, 9.738], [4.21, 4.33, 23.398], [7.71, 9.582, 23.417], [5.959, 1.666, 22.302], [7.71, 0.55, 22.024], [2.795, 0.673, 16.057], [4.304, 1.989, 17.986], [5.961, 8.288, 23.786], [4.211, 3.077, 21.814], [7.713, 8.332, 21.831], [1.976, 3.42, 16.113], [5.918, 9.669, 19.988], [5.957, 5.477, 23.831], [5.956, 0.231, 23.838], [5.952, 4.398, 19.883], [5.868, 1.87, 20.153], [9.647, 5.801, 18.654], [4.165, 8.506, 19.684], [5.935, 5.925, 18.467], [6.009, 7.126, 20.154], [4.21, 0.55, 22.016], [8.01, 6.991, 16.094], [7.708, 3.358, 19.69], [4.209, 9.584, 23.414], [0.709, 0.551, 22.017], [0.709, 4.331, 23.404], [5.914, 0.567, 18.508], [4.212, 8.329, 21.83], [2.457, 0.509, 17.913], [7.708, 4.33, 23.402], [2.508, 9.836, 19.776], [2.459, 0.234, 23.834], [1.093, 8.532, 14.842], [9.364, 1.81, 20.081], [1.033, 4.526, 18.442], [2.461, 6.92, 22.311], [9.456, 3.038, 23.777], [9.536, 4.294, 19.999], [4.294, 9.856, 17.981], [4.321, 3.169, 19.67], [0.928, 8.563, 19.721], [9.462, 8.29, 23.787], [7.739, 8.56, 19.704], [4.036, 4.537, 15.56], [7.815, 4.801, 18.227], [7.71, 5.805, 22.018], [9.459, 1.668, 22.306], [0.693, 7.144, 18.356], [9.461, 6.921, 22.312], [2.461, 5.478, 23.832], [6.003, 0.252, 16.203], [1.164, 9.427, 17.611], [9.359, 7.11, 20.193], [2.488, 2.278, 20.074], [2.461, 3.038, 23.769], [0.705, 3.078, 21.82], [9.461, 0.233, 23.838], [2.46, 1.667, 22.3], [7.709, 3.078, 21.817], [2.44, 6.723, 13.053], [9.459, 5.478, 23.832], [0.711, 5.803, 22.018], [0.627, 1.553, 18.215], [0.71, 8.328, 21.83], [9.211, 0.678, 18.261], [0.71, 9.585, 23.413], [5.96, 6.92, 22.31], [5.958, 3.036, 23.771], [0.599, 2.966, 19.682], [3.982, 4.743, 18.378], [8.859, 1.17, 16.21], [4.211, 5.803, 22.013], [2.46, 8.29, 23.784], [5.014, 8.579, 16.238], [2.21, 4.857, 14.04], [6.131, 6.193, 16.355], [2.431, 8.491, 13.363], [8.042, 5.434, 14.604], [3.652, 9.08, 11.95], [7.363, 1.036, 15.219], [9.611, 9.625, 19.577], [2.537, 7.287, 20.237], [6.825, 8.296, 14.936], [2.012, 6.31, 16.096], [0.471, 7.965, 16.47], [9.03, 7.597, 13.916], [7.557, 1.955, 18.255], [9.274, 8.684, 16.392], [3.939, 2.278, 15.524], [4.533, 7.377, 18.03], [7.572, 9.93, 18.168], [7.957, 10.324, 13.862], [2.488, 4.861, 17.094], [0.197, 5.34, 14.095], [7.676, 7.264, 18.137], [5.956, 4.798, 14.635], [6.336, 2.607, 14.845]]}, "run_times": ["melt and quench of 2 cells with the learned potential PET-MAD, 64 runs (168 atoms): 2,389 to 7,216 s each on 4 vCPUs (AMD EPYC, Intel Xeon).", "r²SCAN relaxation, 128 runs (168 atoms): 129 to 948 s each on 16 vCPUs (AMD EPYC, Intel Xeon).", "HSE06 single point, 4 runs (168 atoms): 418 to 875 s each on 16 vCPUs (AMD EPYC, Intel Xeon)."]}